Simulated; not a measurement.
{"material": "amorphous Sb₂₈Ge₁₀Se₄₂S₂₀", "nominal_atomic_percent": {"Ge": 10.0, "S": 20.0, "Sb": 28.0, "Se": 42.0}, "how_its_cells_were_made": "A learned potential (a NEP) cooled 6 melts of about 100 atoms (starting temperature 1200 K) at 0.7 K/ps, under 0.3 GPa, and another, PET-MAD, annealed them. VASP, in r²SCAN+rVV10 without spin, then relaxed each glass's atoms and volume at 0 K. The melts were cooled under a load, which was chosen to bring six trial glasses near their measured densities. So fast a quench leaves more disorder than a real glass has, and the composition may really crystallise or unmix.", "cell": "Number 1 of 6. One cell's values scatter about the glass's.", "atoms_in_the_cell": {"Ge": 10, "S": 20, "Sb": 28, "Se": 42}, "structure": {"method": "A learned potential's quench, last relaxed in r²SCAN+rVV10 by our DFT code.", "cubic_cell_side_angstrom": 14.509, "positions_angstrom": {"Ge": [[6.99, 8.41, 12.11], [10.74, 13.9, 1.93], [4.32, 8.91, 5.47], [2.95, 0.55, 5.99], [11.34, 4.76, 14.34], [7.93, 5.82, 3.78], [5.85, 1.26, 12.03], [1.49, 5.85, 9.76], [0.2, 12.15, 9.98], [9.54, 11.65, 8.02]], "S": [[10.13, 6.43, 0.67], [6.34, 2.55, 3.13], [6.71, 5.58, 1.94], [9.63, 4.38, 3.96], [4.37, 14.22, 4.47], [8.53, 3.21, 7.15], [6.47, 4.58, 9.51], [3.4, 5.03, 9.03], [9.4, 0.67, 3.23], [6.39, 5.49, 5.35], [12.96, 8.78, 1.63], [7.34, 8.35, 14.27], [3.39, 7.1, 6.3], [3.09, 8.69, 9.29], [11.84, 5.81, 9.85], [7.19, 11.7, 4.17], [5.3, 7.01, 11.56], [9.45, 10.24, 9.73], [3.51, 5.53, 0.45], [14.33, 13.57, 13.3]], "Sb": [[13.57, 5.75, 3.99], [2.91, 11.5, 8.0], [8.26, 5.94, 13.66], [4.99, 4.65, 3.5], [11.66, 9.89, 3.42], [0.57, 9.57, 2.64], [10.57, 8.54, 8.24], [13.21, 5.3, 7.77], [6.42, 11.93, 13.58], [10.18, 1.36, 6.92], [3.48, 8.7, 11.69], [8.92, 4.81, 9.17], [2.16, 12.36, 13.81], [3.68, 0.83, 0.38], [13.12, 11.47, 13.54], [3.71, 4.47, 12.68], [12.66, 3.98, 11.29], [14.2, 2.23, 6.58], [12.91, 1.1, 0.09], [7.18, 9.6, 2.81], [1.6, 4.11, 1.05], [11.74, 14.11, 10.15], [9.2, 2.87, 2.06], [6.31, 2.23, 8.91], [6.13, 1.35, 5.22], [4.3, 12.07, 2.45], [5.91, 11.87, 6.28], [4.73, 7.02, 8.4]], "Se": [[4.39, 10.64, 0.11], [2.35, 11.88, 10.82], [2.84, 10.76, 5.28], [0.81, 0.43, 5.03], [9.87, 10.13, 6.26], [12.07, 6.77, 5.87], [10.11, 11.64, 2.05], [13.34, 5.51, 13.34], [9.97, 3.71, 12.78], [12.84, 11.04, 10.97], [1.72, 2.85, 13.28], [2.78, 2.21, 2.38], [6.23, 9.36, 6.82], [7.65, 13.04, 7.89], [7.91, 1.46, 10.91], [8.88, 7.96, 3.97], [0.37, 11.25, 7.79], [11.88, 3.25, 1.65], [0.29, 7.24, 8.31], [4.16, 2.01, 10.58], [5.66, 2.53, 14.03], [5.08, 13.52, 12.04], [13.72, 11.1, 4.31], [8.92, 7.18, 11.41], [11.55, 12.93, 7.85], [0.82, 10.12, 13.89], [1.76, 6.58, 12.02], [6.25, 10.48, 11.29], [14.24, 14.48, 9.78], [12.0, 2.34, 5.28], [8.62, 6.92, 7.67], [13.05, 14.27, 2.3], [3.18, 14.17, 8.12], [11.29, 2.02, 9.16], [10.56, 0.09, 14.16], [0.79, 4.31, 5.36], [1.15, 7.29, 3.78], [1.97, 13.09, 1.89], [4.11, 2.71, 6.19], [0.46, 3.73, 9.95], [5.77, 13.98, 1.37], [4.86, 8.49, 3.2]]}}, "density": {"method": "The volume that VASP's r²SCAN+rVV10 gave after the learned potential's quench.", "known_error": "It was about 4% under the measured density in 32 chalcogenide glasses and films.", "g_per_cm3": 4.4}, "thermal_conductivity": {"method": "Calculated by the harmonic theory of Allen and Feldman, in r²SCAN+rVV10 without spin, by our plane-wave PAW DFT code. That relaxed the cell's atoms again at its volume, to 0.003 eV/Å, and found its force constants by perturbation theory, at 300 eV and Γ. They were interpolated to 4×4×4 wavevectors, with the long-ranged forces of the Born charges. A mode's diffusivity sums its couplings to the others by the heat flux, and we gave that sum's delta function a Gaussian's standard deviation of 0.41 meV, which is four spacings of the lower half of the modes. The modes have Bose–Einstein statistics, and the structure is frozen at every temperature. Anharmonicity, the long free paths of sound waves, any electrons' heat and a film's interfaces are left out.", "known_error": "It usually reads low, and it failed its check on changes. For about 35 chalcogenide glasses and films at room temperature, it gave a median of about 0.75 of the measured value, and 0.6 to 1.15 for eight in ten. Most bulk selenides read about 0.7, as did Ge₂Sb₂Te₅, the best-measured film, while one laboratory's films and two Te-rich glasses mostly read high. It followed the changes among bulk Ge–Ga–Se glasses, but among like tellurides it did worse than assuming none. Other temperatures are unchecked, and many such glasses soften or crystallise below 600 K.", "cautions": ["Some of these results are doubtful; see the notes after them."], "at_300_k_w_per_m_k": 0.16, "along_x_y_and_z_at_300_k_w_per_m_k": [0.152, 0.169, 0.158], "by_temperature_w_per_m_k": {"100 K": 0.142, "150 K": 0.152, "200 K": 0.156, "250 K": 0.159, "300 K": 0.16, "400 K": 0.161, "500 K": 0.162, "600 K": 0.162}, "notes_on_the_results": {"cautions": ["In this cell, some interpolated modes away from Γ are imaginary, and are left out."]}}, "dielectric_response": {"method": "Perturbation theory in r²SCAN+rVV10 by our DFT code, on one shifted k-point, with the ions' part from the harmonic modes at Γ. One soft mode can dominate that part in a cell.", "known_error": "These weren't checked against measurements, and defect levels in a quenched cell's gap can inflate them. In 99 chalcogenide cells the electronic constant was a median 6% above that of a method in VASP, and the static one 9%.", "electronic_dielectric_constant": 7.57, "static_dielectric_constant": 32.5, "mean_born_charges_e": {"Ge": 2.58, "S": -1.97, "Sb": 3.0, "Se": -1.68}}, "run_times": ["r²SCAN+rVV10 relaxation, perturbation theory with a field and Allen–Feldman sums in our DFT code (100 atoms): 1,003 s on 16 vCPUs (AMD EPYC)."]}